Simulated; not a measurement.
{"formula": "NbMnPd4", "space_group": "C2/m", "property": "Bader charges", "method": {"name": "r²SCAN, with Bader's analysis of the density", "program": "our DFT code", "known_error": "In our tests on over 100 crystals, our DFT code's and VASP's mean charges of an element differed by 0.01 e in the median, and by about 0.3 e at most, in perchlorates, where our DFT code's match a calculation with all the electrons."}, "notes": ["A Bader charge is not an oxidation state: in a salt it's usually smaller, and in an alloy it also counts how the atoms share the space.", "Our own script averages the atoms' charges, and gives any maximum of the density on a bond between two like atoms of a non-metal or metalloid to those atoms.", "Electrons between the atoms, as in an electride, count as an atom's unless the density has a maximum there.", "The remaining notes are on the crystal's structure and ground state.", "r²SCAN can give a metal moments that are too large, or that the real one lacks, and can choose the wrong order."], "values": {"mean_charges_e": {"Nb": 1.25, "Mn": 0.87, "Pd": -0.53}, "mean_basin_volumes_Å3": {"Nb": 13.4, "Mn": 11.3, "Pd": 16.7}}, "structure": {"cell": {"a": 9.309, "b": 2.813, "c": 7.665, "beta": 114.37}, "sites": [["Nb", "2a", 0, 0, 0], ["Mn", "2c", 0, 0, 0.5], ["Pd", "4i", 0.3316, 0, 0.1702], ["Pd", "4i", 0.339, 0, 0.6644]], "relaxed_in": "r²SCAN", "starting_structure": "a calculated one from the Alexandria database"}, "ground_state": {"method": "r²SCAN", "program": "our DFT code", "energy_above_hull_meV_per_atom": 73, "magnetic_order": "antiferromagnetic"}, "run_times": {"this_property": ["Our DFT code, r²SCAN single point with Bader charges (12 atoms, 480 k-points, spin-polarised): 2.5 min on 16 vCPUs (Intel Xeon)."]}}